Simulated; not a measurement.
{"formula": "Fr4Pb3Cl10", "space_group": "I4/mmm", "property": "relaxed structure and formation energy", "method": {"name": "r²SCAN+rVV10", "program": "dft", "known_error": "On compounds with a large volume per atom in our tests, it missed measured formation enthalpies by 0.06 eV per atom and volumes by 1.7% on average."}, "notes": ["A learned potential took the relaxation's first steps, and DFT finished it. No distortion of lower symmetry was looked for, except any that an order of spins or orbitals brings, so the crystal may be unstable against one.", "The values with spin–orbit coupling rest on a further run, with no atom moved. All the others leave it out. In our tests on four compounds of Pb, formation energies lay 0.12 eV per atom below measured enthalpies on average without the coupling, and 0.03 below with it.", "The hull is built from a list of measured and predicted phases of these elements, in the same method. Most of those were relaxed by a learned potential and then loosely by DFT, which in a few left the potential's cell as it was.", "A label such as Fr1 counts that element's sites, in the structure's order.", "The formation energy is relative to bcc Fr (a calculated form, as the solid has never been made), fcc Pb and Cl₂ molecules.", "Our list of phases has no other structure of this formula, so none was compared.", "Nearly all the compounds of Fr from which the hull is built are copies of like elements' compounds, so a missing competing phase is likelier than usual.", "Francium has no stable isotope, so this crystal is radioactive.", "Without spin–orbit coupling, the gap in r²SCAN+rVV10 of a halide of Tl or Pb is typically about 10% too narrow.", "With spin–orbit coupling a gap in r²SCAN+rVV10 is usually too narrow, so it needn't be nearer the real one than the gap without."], "structure": {"cell": {"a": 5.626, "c": 39.813}, "sites": [["Fr", "4e", 0, 0, 0.3002], ["Fr", "4e", 0, 0, 0.4314], ["Pb", "2a", 0, 0, 0], ["Pb", "4e", 0, 0, 0.1427], ["Cl", "4c", 0, 0.5, 0], ["Cl", "4e", 0, 0, 0.0709], ["Cl", "4e", 0, 0, 0.2134], ["Cl", "8g", 0, 0.5, 0.1383]], "relaxed_in": "r²SCAN+rVV10", "before_relaxation": {"source": "a guess, made by putting other elements into another crystal's structure, with its cell estimated from like compounds, by learned potentials and a fit to DFT's volumes", "space_group": "I4/mmm", "cell": {"a": 5.745, "c": 40.466}, "sites": [["Fr", "4e", 0, 0, 0.2995], ["Fr", "4e", 0, 0, 0.4323], ["Pb", "2a", 0, 0, 0], ["Pb", "4e", 0, 0, 0.144], ["Cl", "4c", 0, 0.5, 0], ["Cl", "4e", 0, 0, 0.071], ["Cl", "4e", 0, 0, 0.2138], ["Cl", "8g", 0, 0.5, 0.1413]]}}, "values": {"formation_energy_eV_per_atom": -1.853, "energy_above_hull_meV_per_atom": 8, "band_gap_eV": 2.61, "gap_is_direct": true, "least_direct_gap_eV": 2.61, "density_g_per_cm3": 4.92, "volume_Å3_per_atom": 37.07, "magnetic_order": "none", "formation_energy_with_spin_orbit_eV_per_atom": -1.799, "band_gap_with_spin_orbit_eV": 1.53, "least_direct_gap_with_spin_orbit_eV": 1.53, "dimensions_of_bonding": 3, "is_polar": false, "nearest_neighbours_Å": {"Pb–Cl": 2.81, "Fr–Cl": 3.45}, "neighbours": {"Fr1": "9 Cl (1 at 3.45, 4 at 3.73 and 4 at 4.02 Å)", "Fr2": "12 Cl (4 at 3.92, 4 at 3.95 and 4 at 3.98 Å) [FrCl₁₂ cuboctahedron]", "Pb1 and Pb2": "6 Cl at 2.81 to 2.86 Å [PbCl₆ octahedron, angles 86 to 94°]", "Cl1, Cl2 and Cl4": "2 Pb at 2.81 to 2.86 Å (173 to 180° apart) and 4 Fr at 3.73 to 3.98 Å", "Cl3": "1 Pb at 2.82 Å and 5 Fr (1 at 3.45 and 4 at 4.02 Å)"}, "lowest_mixture_of_other_formulas": [{"formula": "FrPb2Cl5", "space_group": "I4/mcm", "share_of_atoms": 0.706, "formation_energy_eV_per_atom": -1.691, "structure_is_by_analogy": true}, {"formula": "FrCl", "space_group": "Pm-3m", "share_of_atoms": 0.294, "formation_energy_eV_per_atom": -2.266, "structure_is_by_analogy": true}], "energy_above_that_mixture_meV_per_atom": 8}, "notes_on_the_results": {"notes": ["Through its 6 Cl, Pb1 shares corners with 6 Pb (Pb–Cl–Pb 180°). Through its 6 Cl, Pb2 shares corners with 5 Pb (Pb–Cl–Pb 173 to 180°). That count leaves out Fr.", "The relaxed crystal is itself among the listed phases, one built by analogy with a form of Cs₄Pb₃Cl₁₀.", "No moments survive from a start with parallel spins.", "The band gap is direct, at the zone-boundary point k = (0.5, 0.5, 0). Here k is in the reciprocal axes of the conventional cell."]}, "run_times": {"relaxation_and_ground_state": ["The learned potential PET-MAD, first guess at the structure, which DFT may not use (17 atoms): 12 s on 4 vCPUs (Intel Xeon).", "r²SCAN+rVV10 single point, 2 runs (17 atoms, 25 k-points): 41 s and 2.4 min (spin-polarised) on 4 vCPUs (Intel Xeon).", "r²SCAN+rVV10 relaxation, 2 runs (17 atoms): 44 s (81 k-points, 2 steps) and 91 s (25 k-points, 7 steps) on 16 vCPUs (Intel Xeon).", "r²SCAN+rVV10 single point with band energies (17 atoms, 25 k-points, bands at 30 k-points): 41 s on 16 vCPUs (Intel Xeon).", "r²SCAN+rVV10 single point with band energies, 3 runs (17 atoms, 25 k-points): from 49 s (bands at 5 k-points) to 62 s (bands at 9 k-points) on 4 vCPUs (Intel Xeon), summing to 2.8 min.", "r²SCAN+rVV10+SOC single point with band energies, 2 runs (17 atoms, 25 k-points): 96 s (bands at 7 k-points) and 8.8 min (with a search for the band edges over many further k-points) on 16 vCPUs (Intel Xeon).", "Together these used 4.0 vCPU-hours."]}}